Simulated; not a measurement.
{"formula": "MnPd5Ga", "space_group": "P4/mmm", "property": "plasma frequency and Fermi velocity", "method": {"name": "r²SCAN", "program": "The DFT code and BoltzTraP2 26.3.1", "known_error": "In our tests on 28 metals, its plasma frequencies missed the measured ones by 13% in the median and were mostly too high, most of all in the magnets Fe and FeSn, at 1.7 and 2.6 times the measured."}, "notes": ["BoltzTraP2 interpolated the bands from 1530 irreducible k-points. The sums over the Fermi surface are at 300 K, without spin–orbit coupling. The plasma frequency is Drude's, unscreened. All electrons are taken to have one mean free path λ, which isn't calculated. Correlations that make electrons heavier are left out.", "These are the figures of the magnetic order that is given, and can change much with that order.", "The remaining notes are on the crystal's structure and ground state.", "r²SCAN can give a metal moments that are too large, or that the real one lacks, and can choose the wrong order."], "values": {"plasma_frequency_eV": 3.9, "rms_fermi_velocity_1e5_m_per_s": 4.54, "resistivity_times_mean_free_path_1e-16_ohm_m2": 17.0, "lowest_plasma_frequency_eV": 3.75, "highest_plasma_frequency_eV": 3.98, "resistivity_times_mean_free_path_along_best_axis_1e-16_ohm_m2": 16.1, "resistivity_times_mean_free_path_along_worst_axis_1e-16_ohm_m2": 19.2}, "structure": {"cell": {"a": 3.984, "c": 6.858}, "sites": [["Mn", "1a", 0, 0, 0], ["Pd", "1c", 0.5, 0.5, 0], ["Pd", "4i", 0, 0.5, 0.2794], ["Ga", "1d", 0.5, 0.5, 0.5]], "relaxed_in": "r²SCAN", "starting_structure": "a calculated one from the Alexandria database"}, "ground_state": {"method": "r²SCAN", "program": "dft", "energy_above_hull_meV_per_atom": 67, "magnetic_order": "antiferromagnetic"}, "notes_on_the_results": {"notes": ["The plasma frequency is 3.98 eV in the ab plane and 3.75 along c, with a root mean square of 3.90. On their own k-mesh, these sums have 0.44 states per eV and atom at the Fermi level.", "The resistivity times λ is 16.1 × 10⁻¹⁶ Ω m² in the ab plane and 19.2 along c, with a harmonic mean of 17.0."]}, "run_times": {"this_property": ["r²SCAN single point with band energies, 14 runs (14 atoms, 392 k-points, spin-polarised): from 22 s (bands at 243 k-points) to 90 s (bands at 320 k-points) on 16 vCPUs, summing to 11 min.", "BoltzTraP2, band interpolation and Boltzmann transport, 5 runs (14 atoms): from 10 s (18 bands, 45 irreducible k-points) to 36 s (20 bands, 1,530 irreducible k-points) on 4 vCPUs (AMD EPYC), summing to 89 s.", "Together these used 3.2 vCPU-hours."]}}